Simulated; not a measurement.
{"formula": "Na2MgAlF7", "space_group": "Imma", "property": "refractive index and optical absorption", "method": {"name": "r²SCAN by independent particles, moved to HSE06's gap, without excitons, local fields, phonons or spin–orbit coupling", "program": "dft", "known_error": "In our tests on 54 crystals with direct gaps over 1.2 eV, it missed the refractive index measured below the gap by 3% on average, while Abbe numbers were about a quarter too high, and absorption near the edge was often only half the measured."}, "notes": ["The onsets rest on HSE06's gap, which is too narrow in such halides, and leave out excitons, which lower a real edge and so take back part of that error. In our tests on five, that gap lay from 1.5 eV under the measured edge of absorption to 0.3 above it.", "The remaining notes are on the crystal's structure and ground state.", "The gap of a halide in r²SCAN is typically 25 to 35% too narrow, by our tests."], "structure": {"cell": {"a": 7.027, "b": 9.977, "c": 7.299}, "sites": [["Na", "4a", 0, 0, 0], ["Na", "4c", 0.25, 0.25, 0.25], ["Mg", "4d", 0.25, 0.25, 0.75], ["Al", "4b", 0, 0, 0.5], ["F", "4e", 0, 0.25, 0.8638], ["F", "8h", 0, 0.0867, 0.2784], ["F", "16j", 0.186, 0.1125, 0.569]], "relaxed_in": "r²SCAN", "starting_structure": "a measured one from the Crystallography Open Database"}, "values": {"refractive_index_at_long_wavelengths": 1.35, "electronic_permittivity": 1.81, "refractive_index_at_589_nm": 1.35, "birefringence_at_long_wavelengths": 0.001, "birefringence_at_589_nm": 0.001, "abbe_number": 130, "onset_of_direct_absorption_at_1_per_μm_eV": 9.43, "onset_above_band_gap_eV": 0.25, "onset_of_direct_absorption_at_10_per_μm_eV": 9.94, "direct_absorption_at_589_nm_per_μm": 0, "efficiency_of_an_ideal_solar_cell_0.5_μm_thick_by_direct_absorption_percent": 0.0}, "measured": ["Measured: refractive index 1.35 (at 589 nm, greatest principal value).", "Measured: refractive index 1.35 (weberite, at 589 nm, greatest principal value)."], "ground_state": {"method": "r²SCAN", "program": "dft", "energy_above_hull_meV_per_atom": 0, "magnetic_order": "none"}, "notes_on_the_results": {"notes": ["Every transition is moved up by 1.38 eV, which makes the least direct gap 9.28 eV, as in HSE06. The band gap in HSE06 is 9.19 eV, and without phonons nothing is absorbed between the two.", "The transition across r²SCAN's least direct gap, at Γ, is forbidden or nearly so: its Kane energy 2|p|²/m is under 0.01 eV. The first transition at that point whose mean Kane energy is 1 eV or more lies 0.10 eV higher.", "Some polarisation reaches 1 per μm at 9.38 eV, and at 9.50 eV all of them do, a spread of 0.12 eV. By axis, it is first reached at 9.49 eV along a, 9.38 eV along b and 9.50 eV along c."]}, "run_times": {"this_property": ["HSE06 single point with band energies (22 atoms, 3×3×3 k-mesh, bands at 6 k-points): 23 s on 16 vCPUs (AMD EPYC).", "r²SCAN single point with independent-particle optics, 2 runs (22 atoms, 4×4×4 k-mesh): 17 s (1 k-point for the optics, 49 empty bands) and 3.8 min (71 empty bands) on 4 vCPUs (AMD EPYC).", "Together these used 22 vCPU-minutes."]}}